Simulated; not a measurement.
{"formula": "Ba3Se2S", "space_group": "C2/c", "property": "dielectric response", "method": {"name": "r²SCAN perturbation theory for the field, and r²SCAN+rVV10 finite displacements for the vibrations, at 0 K", "program": "dft", "known_error": "In our tests against measurements, in r²SCAN, electronic permittivities of main-group and closed-shell compounds were typically 4% too high (65 crystals), and static ones under 20 were 4% off (85, mostly measured at room temperature)."}, "notes": ["The indices and the reflectance, at normal incidence, hold well below the gap and above the vibrations, and the polarisability is by Clausius and Mossotti's relation.", "Tensors have x along a and y in the plane of a and b, and a Born tensor is that of the atom at its site's listed position, with a row for each direction of the field. An element's sites are numbered in the structure's order.", "The listed frequencies are harmonic, at Γ and transverse, with each degenerate set given once. Stability away from Γ wasn't calculated.", "The remaining notes are on the crystal's structure and ground state.", "The gap in r²SCAN+rVV10 is typically 20 to 30% too narrow, by our tests."], "values": {"static_permittivity": 12.3, "electronic_permittivity": 4.67, "ionic_permittivity": 7.65, "refractive_index": 2.16, "principal_refractive_indices": [2.162, 2.162, 2.162], "birefringence": 0.0, "reflectance_below_the_gap": 0.135, "electronic_polarisability_Å3_per_formula_unit": 27.5, "static_permittivity_tensor": [[12.3, 0, 0.1], [0, 12.4, 0], [0.1, 0, 12.3]], "electronic_permittivity_tensor": [[4.67, 0, 0], [0, 4.67, 0], [0, 0, 4.67]], "born_charges_e": [{"site": "Ba1", "mean": 2.55, "tensor": [[2.57, -0.05, -0.02], [-0.03, 2.53, -0.04], [-0.02, -0.04, 2.55]]}, {"site": "Ba2", "mean": 2.55, "tensor": [[2.54, -0.02, 0.01], [-0.01, 2.56, -0.02], [0.01, -0.02, 2.54]]}, {"site": "Se1", "mean": -2.51, "tensor": [[-2.52, 0, 0.01], [0, -2.51, 0], [0.02, 0, -2.51]]}, {"site": "Se2", "mean": -2.51, "tensor": [[-2.5, 0, -0.04], [0, -2.53, 0], [-0.04, 0, -2.51]]}, {"site": "S", "mean": -2.62, "tensor": [[-2.63, 0, 0.03], [0, -2.6, 0], [0.03, 0, -2.62]]}], "infrared_active_frequencies_cm-1": [67, 73, 77, 79, 79, 80, 103, 104, 107, 111, 120, 124, 129, 129, 131, 155, 160, 177], "permittivity_that_each_adds": [0.05, 0.04, 0.05, 0.01, 0.1, 0.18, 0.03, 0.34, 1.41, 0.71, 1.47, 1.18, 0.42, 0.03, 0.03, 0.64, 0.51, 0.43], "other_optical_frequencies_cm-1": [74, 76, 77, 82, 99, 106, 111, 116, 118, 126, 127, 127, 169, 175, 189], "highest_polar_longitudinal_frequency_cm-1": 221}, "structure": {"cell": {"a": 8.008, "b": 13.87, "c": 8.002, "beta": 109.45}, "sites": [["Ba", "4c", 0.25, 0.25, 0], ["Ba", "8f", 0.2422, 0.0808, 0.5011], ["Se", "4e", 0, 0.2512, 0.25], ["Se", "4e", 0, 0.5832, 0.25], ["S", "4e", 0, 0.916, 0.25]], "relaxed_in": "r²SCAN+rVV10", "starting_structure": "a calculated one from the Alexandria database"}, "ground_state": {"method": "r²SCAN+rVV10", "program": "dft", "energy_above_hull_meV_per_atom": 6, "magnetic_order": "none"}, "notes_on_the_results": {"notes": ["Of the 7.65 that the ions add to the mean permittivity, 1.47 comes from the vibration at 120 cm⁻¹ (kinetic energy 55% Se and 43% Ba), 1.41 from that at 107 cm⁻¹ (75% Se and 24% Ba) and 1.18 from that at 124 cm⁻¹ (64% Se and 32% Ba). The lowest vibration that adds 0.1 or more is at 79 cm⁻¹ (91% Ba), and adds 0.10. The polar vibrations' mean frequency, weighted by what each adds and taken over inverse squares, is 119 cm⁻¹.", "The lowest optical vibration's kinetic energy is 95% Ba, and the highest one's 90% S.", "The structure's symmetry forbids piezoelectricity."]}, "run_times": {"this_property": ["r²SCAN+rVV10 finite-difference Γ-point phonons with their ground state (12 atoms, 36 k-points): 50 s on 16 vCPUs (AMD EPYC).", "r²SCAN DFPT permittivity and Born charges with their ground state (12 atoms, 36 k-points, further k-points of its own for the field's response): 38 s on 16 vCPUs (Intel Xeon).", "Together these used 23 vCPU-minutes."]}}